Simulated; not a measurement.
{"formula": "BiMn(BO3)2", "space_group": "P-1", "property": "lattice thermal conductivity", "of": {"temperature_K": 300}, "method": {"name": "the phonons' Boltzmann equation with three-phonon, four-phonon and isotope scattering but none by spins, and wave-like tunnelling between branches, on forces from r²SCAN+U", "program": "The DFT code, phono3py 4.13 and FourPhonon 1.3, with our own scripts for the force constants", "known_error": "In our test of r²SCAN near 300 K on 44 crystals that are bonded in three dimensions, it lay typically 13% above single crystals' measured values and 50% above polycrystals', and one in ten was off by a factor of 2. None of those was a metal or a magnet, or held hydrogen."}, "notes": ["The crystal is taken as perfectly ordered, and any mixing of its elements on one kind of site, as in a solid solution, would usually lower the conductivity, and greatly if their masses differ widely.", "The conductivity is a mean over directions, for the perfect lattice as it is at 0 K, whether or not that survives to this temperature.", "The force constants were fitted to the forces in 70 randomly displaced supercells, with Born charges found by perturbation theory with PBEsol+U, on the crystal as relaxed in that, with a U of 3.9 eV on Mn.", "The forces are those of the antiferromagnetic state that was calculated, at 0 K. Heat that the spins carry is left out, and so is their scattering of phonons. That scattering would lower the lattice's part, above all where the spins are disordered. In our test at 300 K, MnF₂, MnO and MnTe, and NiO and Fe₂O₃ with a U, came out at 0.7 to 1.4 times their measured conductivities, but Cr₂O₃ at 3.4 times.", "The strongest bonds set the cubic forces' share, which says little of a loosely held atom.", "The carriers' medians are weighted by the heat that each mode carries, and that of the free path needn't be the product of the other two. These medians follow whichever modes still carry the heat, so more scattering can raise them.", "Branches are counted from the lowest at each wavevector.", "The phonons' mesh has 891 wavevectors, and a listed mode's share of the heat is that of all its equivalent wavevectors together. The modes nearest Γ also stand for the longer waves that the mesh misses, so their shares, and those of the lowest frequencies, depend on the mesh.", "Tunnelling between branches is in the conductivity, and is left out of the shares of the heat and of the medians.", "An element's sites are numbered in the order in which the structure lists them.", "The heat capacity and the diffusivity too are the vibrations' alone.", "Wavevectors q are in the reciprocal axes of the conventional cell.", "The vibrations are calculated without spin–orbit coupling, which can shift them with such heavy atoms.", "The remaining notes are on the crystal's structure and ground state.", "In our tests on oxides, the gap in r²SCAN with a U missed measured ones by 0.5 eV on average, and was about as often too wide as too narrow.", "r²SCAN+U can choose the wrong magnetic order, or give one to a crystal that really has none.", "With a U, an order of the d orbitals can distort a crystal far more than it really does."], "structure": {"cell": {"a": 4.756, "b": 4.885, "c": 5.881, "alpha": 90.99, "beta": 111.99, "gamma": 117.88}, "sites": [["Bi", "1a", 0, 0, 0], ["Mn", "1g", 0, 0.5, 0.5], ["B", "2i", 0.4861, 0.2521, 0.7189], ["O", "2i", 0.2179, 0.4881, 0.2813], ["O", "2i", 0.22, 0.2963, 0.7231], ["O", "2i", 0.4629, 0.9671, 0.7385]], "relaxed_in": "r²SCAN+U (U = 1.7 eV on Mn)", "starting_structure": "a calculated one from the Alexandria database"}, "values": {"conductivity_W_per_m_K": 4.1, "conductivity_by_axis_W_per_m_K": {"a": 4.7, "b": 4.4, "c": 4.1}, "principal_conductivities_W_per_m_K": [2.9, 4.3, 4.9], "isotopically_pure_conductivity_W_per_m_K": 4.1, "conductivity_in_100_nm_grains_W_per_m_K": 3.2, "conductivity_by_axis_within_one_100_nm_grain_W_per_m_K": {"a": 3.8, "b": 3.5, "c": 3.2}, "frequency_below_which_heat_is_carried_in_100_nm_grains_cm-1": {"50%": 80, "90%": 324}, "percent_of_heat_by_the_lowest_three_branches_in_100_nm_grains": 56, "lattice_thermal_diffusivity_mm2_per_s": 1.6, "isochoric_heat_capacity_MJ_per_m3_K": 2.5, "heat_carriers": {"median_free_path_nm": 14, "median_speed_km_per_s": 2.6, "median_lifetime_ps": 5.9, "percent_of_heat_capacity_that_carries_half_the_heat": 1.3}, "frequency_below_which_heat_is_carried_cm-1": {"50%": 60, "90%": 279}, "percent_of_heat_by_frequency_cm-1": {"0 to 50": 36, "50 to 100": 29, "100 to 150": 7, "150 to 200": 8, "200 to 250": 6, "250 to 300": 4, "300 to 350": 2, "350 to 400": 2, "over 400": 4}, "percent_of_heat_by_branch": {"1": 23, "2": 25, "3": 18, "4": 4, "5": 4, "6": 4, "7 to 30": 22}, "modes_that_carry_the_most_heat": [{"branch": 2, "at": "q = (1/11, 0, −1/9)", "equivalent_wavevectors": 2, "frequency_cm-1": 28, "speed_km_per_s": 4.9, "lifetime_ps": 32, "percent_of_heat": 3.3}, {"branch": 3, "at": "q = (0, 0, 1/9)", "equivalent_wavevectors": 2, "frequency_cm-1": 37, "speed_km_per_s": 5.2, "lifetime_ps": 30, "percent_of_heat": 3.2}, {"branch": 1, "at": "q = (0, 0, 1/9)", "equivalent_wavevectors": 2, "frequency_cm-1": 21, "speed_km_per_s": 4.2, "lifetime_ps": 33, "percent_of_heat": 2.2}, {"branch": 2, "at": "q = (1/11, −1/9, 0)", "equivalent_wavevectors": 2, "frequency_cm-1": 31, "speed_km_per_s": 4.0, "lifetime_ps": 30, "percent_of_heat": 2.2}, {"branch": 2, "at": "q = (0, 1/9, 0)", "equivalent_wavevectors": 2, "frequency_cm-1": 31, "speed_km_per_s": 3.5, "lifetime_ps": 37, "percent_of_heat": 2.1}, {"branch": 3, "at": "q = (1/11, 0, 0)", "equivalent_wavevectors": 2, "frequency_cm-1": 50, "speed_km_per_s": 6.1, "lifetime_ps": 12, "percent_of_heat": 1.8}, {"branch": 3, "at": "q = (1/11, 0, −1/9)", "equivalent_wavevectors": 2, "frequency_cm-1": 52, "speed_km_per_s": 5.8, "lifetime_ps": 9.3, "percent_of_heat": 1.3}, {"branch": 2, "at": "q = (1/11, 0, 0)", "equivalent_wavevectors": 2, "frequency_cm-1": 32, "speed_km_per_s": 4.0, "lifetime_ps": 20, "percent_of_heat": 1.3}], "heat_capacity_weighted_anharmonic_linewidth_percent_of_frequency": 2.9, "cubic_forces_at_classical_thermal_displacements_percent_of_harmonic": 14, "four_phonon_percent_of_heat_carrying_phonons_scattering": 7, "tunnelling_percent_of_conductivity": 11}, "ground_state": {"method": "r²SCAN+U", "program": "dft", "energy_above_hull_meV_per_atom": 23, "magnetic_order": "antiferromagnetic"}, "notes_on_the_results": {"notes": ["The direction of the lowest principal value lies 37° from the normal to a and c.", "The conductivity would be 7% higher without four-phonon scattering, and 1% lower in the relaxation-time approximation.", "Our own correction for the longest sound waves, which phono3py's mesh samples poorly, gives 12% of the conductivity.", "The grains' walls are taken to scatter every phonon. The conductivity in grains includes 0.46 W/(m K) of tunnelling, which was calculated again with the walls' scattering added to the modes' widths. The values by axis within one grain include tunnelling.", "Tunnelling isn't calculated again for the mean values without four-phonon scattering and with one isotope of each element, but is held at 0.45 W/(m K).", "By the fitted force constants, the lowest optical mode at Γ is 90 cm⁻¹, with 58% of its kinetic energy on O (48% on O3) and 30% on Bi; and the lowest mode of the waves that double the cell, at q = (1/2, 0, 0), is 45 cm⁻¹, with 78% of its kinetic energy on Bi and 13% on O. A mode can be low because its atoms are heavy, so these shares needn't show which atom is held most loosely.", "A separate calculation of its harmonic spectrum, by frozen waves, found no imaginary mode at its own wavevectors.", "The remaining notes are on the crystal's structure and ground state.", "The crystal's relaxation began in space group R-3 with 10 atoms in the primitive cell, and didn't keep that symmetry."]}, "run_times": {"this_property": ["Drawing of randomly displaced supercells: 4 s on 4 vCPUs (Intel Xeon).", "r²SCAN+U single point, 74 runs (spin-polarised): from 16 s (60 atoms, 8 k-points) to 91 s (100 atoms, 18 k-points) on 16 vCPUs (AMD EPYC), summing to 45 min.", "PBEsol+U single point, 4 runs (20 atoms, spin-polarised): from 7 s (24 k-points, light settings) to 15 s (48 k-points) on 4 vCPUs (AMD EPYC), summing to 47 s.", "PBEsol+U single point, 2 runs (20 atoms, 192 k-points, spin-polarised): 9 to 13 s each on 16 vCPUs (AMD EPYC).", "PBEsol+U search for the lowest filling of the orbitals, 2 runs (20 atoms, 18 k-points, spin-polarised, light settings): 9 to 10 s each on 4 vCPUs (AMD EPYC).", "PBEsol+U relaxation (20 atoms, 90 k-points, spin-polarised, 6 steps): 24 s on 16 vCPUs (AMD EPYC).", "PBEsol+U single point with band energies, 3 runs (20 atoms, 192 k-points, spin-polarised): from 16 s (bands at 29 k-points) to 26 s (bands at 293 k-points) on 16 vCPUs (AMD EPYC), summing to 60 s.", "PBEsol+U DFPT permittivity and Born charges with their ground state (20 atoms, 120 k-points, further k-points of its own for the field's response, spin-polarised): 76 s on 16 vCPUs (AMD EPYC).", "phono3py and FourPhonon, phonon Boltzmann transport with three-phonon scattering and randomly sampled four-phonon processes, after a fit of force constants to given forces (10 atoms, 891 three-phonon q-points): 8.3 min on 16 vCPUs (AMD EPYC).", "Together these used 15 vCPU-hours."]}}